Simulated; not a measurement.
{"formula": "EuPd3S4", "space_group": "Pm-3n", "property": "orbital make-up of the electronic states", "method": {"name": "r²SCAN, with Löwdin's projections of the states", "program": "our DFT code", "known_error": "In our tests on 61 crystals, our DFT code and VASP agreed within 0.05 eV on a centre and 1 point on a share nine times in ten, but another choice of orbitals often changes a share by 10 to 60% of itself, and typically moves a centre by 0.1 eV, or by 0.3 for an early metal's d and 0.7 for a metal's p."}, "notes": ["Our DFT code projects the states on free atoms' orbitals, made orthogonal by Löwdin's method, and our own script averages over energy, so counts and shares are approximate.", "A shell's centre is the mean energy of the middle 80% of its filled states, over all its element's atoms, and its marks are the means around their 10% and 90% points. Its count includes its share of the bonds, so a formally empty shell has one too.", "Energies are from the Fermi level, and states are counted down to −12 eV, or −17 for Eu 5d and S 3p. A shell may have gaps between its marks, so its centre is a mean and needn't be a level. Weight in a distant band can pull a mark far out, and the centre too.", "Densities of states are of both spins, and are converged to about 5%, except beside narrow peaks and in dips. Those at the Fermi level are averaged over about 0.1 eV, so beside a steep edge they take in its tail.", "The rest of the states lies in shells that aren't named, such as most elements' outer s, or in no orbital, as between the atoms. Most metals' empty p shells aren't projected on, so their neighbours' counts and shares take in part of that weight.", "The d shell of Eu is wide enough to take in part of the neighbours' states, so its weight in the filled states and at the Fermi level can be too high.", "These states are calculated without spin–orbit coupling, which would split Eu 4f.", "The remaining notes are on the crystal's structure and ground state.", "r²SCAN puts Eu's filled 4f levels too high, which narrows the gap of a compound of divalent Eu or closes it, and its volume can be 5% too small.", "r²SCAN can choose the wrong magnetic order in a metal."], "structure": {"cell": {"a": 6.708}, "sites": [["Eu", "2a", 0, 0, 0], ["Pd", "6c", 0.25, 0, 0.5], ["S", "8e", 0.25, 0.25, 0.25]], "relaxed_in": "r²SCAN", "starting_structure": "a calculated one from the Materials Project"}, "values": {"filled_shells": {"Eu 5d": {"electrons_per_atom": 1.7, "centre_eV": null, "lower_mark_eV": null, "upper_mark_eV": -1.7}, "Eu 4f": {"electrons_per_atom": 6.7, "centre_eV": -0.7, "lower_mark_eV": -1.1, "upper_mark_eV": -0.3}, "Pd 4d": {"electrons_per_atom": 8.9, "centre_eV": -3.2, "lower_mark_eV": -5.7, "upper_mark_eV": -1.5}, "S 3p": {"electrons_per_atom": 4.5, "centre_eV": -4.0, "lower_mark_eV": -6.2, "upper_mark_eV": -1.4}}, "states_at_the_fermi_level_per_eV_per_atom": 0.65, "mean_states_per_eV_per_atom_in_ranges_from_the_fermi_level": {"−1.5 to 0 eV": 0.92, "−0.3 to 0 eV": 0.36, "0 to 0.3 eV": 0.51, "0 to 1.5 eV": 0.36}, "shares_at_the_fermi_level_percent": {"Eu 4f": 59, "S 3p": 19, "Pd 4d": 15, "Eu 5d": 1, "the rest": 6}, "states_at_the_fermi_level_per_eV_per_atom_of_its_element": {"Eu 5d": 0.039, "Eu 4f": 3.04, "Pd 4d": 0.26, "S 3p": 0.25}}, "ground_state": {"method": "r²SCAN", "program": "our DFT code", "energy_above_hull_meV_per_atom": 0, "magnetic_order": "ferromagnetic"}, "notes_on_the_results": {"notes": ["Part of Eu 5d lies far down, among the s bands, which pull its lower mark down to −13.8 eV, and can pull its centre too, which comes out at −5.70 eV, so neither is given as a value.", "Within 1.5 eV of the Fermi level the density of states, per eV and atom and averaged over about 0.1 eV, is highest (1.94) at −0.85 eV. It stays above half of that from −0.97 to −0.73 eV. Within 1.5 eV of the Fermi level it is lowest (0.14) at −0.25 eV."]}, "run_times": {"this_property": ["Our DFT code, r²SCAN single point with density of states (16 atoms, 6×6×6 k-mesh, 10×10×10 k-mesh for the density of states, spin-polarised): 46 s on 16 vCPUs (AMD EPYC)."]}}